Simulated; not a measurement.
{"formula": "BaMgAg2Ga", "space_group": "Imm2", "property": "optical response and colour of a metal", "method": {"name": "r²SCAN", "program": "dft", "known_error": "In our tests on 21 metals, its reflectance near 633 nm missed the measured one by 4 percentage points in the median, but by 19 to 28 in copper, TiN and AuAl₂, and in an earlier test by 38 in VN."}, "notes": ["The spectrum is that of independent particles, without local fields or spin–orbit coupling. The free electrons' damping isn't calculated, but taken as 0.1 eV. The transitions between bands are smeared by 0.1 eV, and their lifetimes, which would smooth peaks and dips, are left out.", "A reflectance is a flat surface's at normal incidence, and the colour is that of its mirror reflection in daylight. They and ε are means over polarisations. The film is free-standing and has that mean ε, and the sunlight is AM1.5G. The sphere is far smaller than the wavelength, and a value for a range is a mean over photon energy. The dip is the lowest clear local minimum from 390 to 750 nm, and its place is only rough.", "r²SCAN puts the filled d bands of Ag too high, so any transitions from them begin too low, in a true metal by some tenths of an eV.", "The lowest plasmon is taken as the first energy at which ε₁ rises through zero with an ε₂ under 2, or under 5 if that zero is sharp. The strongest peak of energy loss can lie far higher. Over 8 eV ε₁ often grazes zero, so the plasmon can be many eV wide, and another zero could have counted. Its energy hasn't been tested against measurement."], "values": {"unscreened_plasma_energy_of_free_electrons_eV": 4.39, "least_unscreened_plasma_energy_over_polarisations_eV": 3.32, "polarisation_of_plasmon_and_onset": "along a", "lowest_plasmon_eV": 8.77, "interband_onset_eV": null, "reflectance_percent": {"450 nm": 56, "550 nm": 59, "633 nm": 68, "650 nm": 69}, "permittivity_at_633_nm": {"ε1": -9.2, "ε2": 10}, "dip_in_reflectance": {"wavelength_nm": 430, "reflectance_percent": 54}, "interband_ε2": {"0.5 eV": 54, "0.75 eV": 45, "1 eV": 33, "1.25 eV": 33, "1.5 eV": 24, "2 eV": 10, "3 eV": 8.1, "5 eV": 4.3}, "plasmonic_quality_−ε1/ε2_at_633_nm": 0.88, "colour_CIELAB": {"L*": 82, "a*": 3, "b*": 3, "C*": 4}, "sunlight_absorbed_by_an_opaque_piece_percent": 33, "daylight_through_a_10_nm_film_percent": 35, "width_of_hyperbolic_range_eV": 0.0, "absorption_of_a_small_sphere_in_water_um2_per_um3": {"400 to 700 nm": 25, "700 to 1350 nm": 4.2}, "mean_interband_ε2_from_800_to_2500_nm": 36}, "structure": {"cell": {"a": 4.36, "b": 4.726, "c": 12.065}, "sites": [["Ba", "2a", 0, 0, 0], ["Mg", "2b", 0, 0.5, 0.2547], ["Ag", "2a", 0, 0, 0.6084], ["Ag", "2b", 0, 0.5, 0.7549], ["Ga", "2a", 0, 0, 0.3793]], "relaxed_in": "r²SCAN", "starting_structure": "a calculated one from the Alexandria database"}, "ground_state": {"method": "r²SCAN", "program": "dft", "energy_above_hull_meV_per_atom": 92, "magnetic_order": "none"}, "notes_on_the_results": {"notes": ["The free electrons' plasma energy is 4.39 eV (5.1 along a, 3.3 along b and 4.6 along c). The plasmon is given for light polarised along a, where the crystal conducts best. With the transitions between bands, the lowest plasmon lies at 8.77 eV, where that polarisation's ε₁ rises through zero and ε₂, with the free electrons' part, is 1.1.", "For light polarised along a, the ε₂ of the transitions between bands is already over 1 at 0.3 eV, the lowest energy that is looked at, so no onset is given. A clear window, in which it stays under 1 just above the plasmon, is looked for only where the plasmon lies under 5 eV.", "At 633 nm, by axis, ε is −12 + 9.4i along a, −3.2 + 15i along b and −12 + 7.1i along c. Depending on the polarisation, it reflects 73% along a, 54% along b and 77% along c, a contrast of 24 points by the unrounded values.", "Between 0.5 and 5 eV, a small sphere of it in water absorbs with its most prominent peak at 3.72 eV, where its cross-section for each volume is 100 μm² per μm³ and ε is −2.7 + 3.2i for the polarisation that absorbs most. The sphere's plasmon needs ε₁ near −3.5 and a small ε₂.", "From 0.97 eV to 1.39 eV, ε₁ is negative for one polarisation and positive for another. But to count as hyperbolic it has to be larger in size than ε₂ in both, and no such range is 0.05 eV wide. Within that stretch it comes nearest at 1.16 eV, where ε is −20 + 39i along a, 6.1 + 26i along b and −20 + 37i along c."]}, "run_times": {"this_property": ["r²SCAN single point with independent-particle optics (5 atoms, 480 k-points, 240-point k-mesh for the optics, 77 bands, k·p interpolation between the k-points): 39 s on 4 vCPUs (AMD EPYC)."]}}